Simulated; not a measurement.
{"material": "Im-3m Cs(100) on P6/mmm NdGa₂(10-12)", "family": "joints between two conductors", "design": {"substrate": "NdGa2", "film": "Cs", "fit": 1}, "method": "One abrupt interface between two stoichiometric slabs in vacuum, at 0 K, with the film strained to the substrate. Indices are on the axes of each space group's standard setting. Each crystal was relaxed beforehand in r²SCAN+rVV10 in VASP. The learned potential PET-MAD ranked its faces and endings, and with D3 chose the arrangement, and but for magnetic metals and some other magnets set the film's thinning and inner displacements and each slab's far face, which DFT holds as they are. r²SCAN+rVV10 in our DFT code (PAW, 480 eV, dipole correction) relaxed up to 6 Å on each side of the interface, and the same atoms of each slab alone, for up to three pairs of endings. The values are those of the pair with the highest work of separation less the cost of its two cuts, which is the potential's less what the bare slabs gain in DFT.", "check_against_measurements": {"summary": "The works were compared with published values for 30 pairs. The 6 pairs of solid elements, whose values rest on estimated surface energies, were 0.27 J/m² off (root mean square), but the 24 of a metal on a carbide, nitride or boride, mostly measured as liquid drops and then raised by 28% (the median by which the solid metals' calculated surface energies exceed their liquids' measured surface tensions), were 1.3 J/m² too high on average, and their differences hardly beat predicting none (1.15 against 1.26 J/m²). The work functions of 41 faces, nearly all of elements, were 0.31 eV off, and 0.11 eV too low on average. Works between other compounds, and the distance, are unchecked. About a fifth of the library was added after this comparison: most of its magnets, ordered alloys and semimetals, every crystal of over 24 atoms, and those with Pr, Nd or a noble gas.", "properties": {"work of separation": {"bar": "missed, with an error in a change of 1.18 J/m², against a bar of 0.45 and 1.44 for predicting no change", "least_change_taken_as_resolved": "1.45 J/m²"}, "contact potential": {"bar": "missed, with an error in a change of 0.41 eV, against a bar of 0.30 and 0.82 for predicting no change", "least_change_taken_as_resolved": "0.45 eV"}}}, "warnings": ["The 4f electrons of Nd are held in the core, as for a trivalent atom, by pslibrary's PAW files with an added f projector that was set by agreement with VASP.", "Nothing tests how far the two crystals would react in time, or whether this interface could be grown. Other faces, endings or oxygen contents can give very different values."], "caution": "Some of these results are doubtful; see the notes after them.", "substrate": {"formula": "NdGa2", "space_group": "P6/mmm", "lattice_lengths_A": [4.232, 4.232, 4.293], "face": "(10-12)", "cells_in_the_ending": 1, "outer_planes_before_relaxing": "Ga, Ga at 0.6 Å, Nd at 1.2 Å, Ga at 1.9 Å", "on_the_relaxed_bare_face": "each element's outermost atom lies at a depth of 0.0 Å for Ga and 0.9 Å for Nd", "bare_work_function_eV": 4.3}, "film": {"formula": "Cs", "space_group": "Im-3m", "lattice_lengths_A": [6.161, 6.161, 6.161], "face": "(100)", "cells_in_the_ending": 1, "outer_planes_before_relaxing": "Cs, Cs at 3.1 Å", "note": "The lattice lengths are the unstrained crystal's, and the bare levels the strained film's.", "bare_work_function_eV": 2.06}, "fit": "2 cells of Cs(100) on 2 of NdGa₂(10-12), with [011] along [1-210], in 71.9 Å² and 50 atoms; the film is strained by −2.5% and −2.9% in the plane and +0.8% along its normal", "values": {"work_of_separation_J_per_m2": 1.07, "shortest_distance_across_A": 3.71, "contact_potential_eV": -2.24}, "standard_errors": {}, "definitions": {"work_of_separation_J_per_m2": "The energy to part the interface into two relaxed slabs, with the film still strained.", "shortest_distance_across_A": "The shortest distance between an atom of the substrate and one of the film.", "contact_potential_eV": "The film's work function less the substrate's, on the bare faces that join."}, "search": ["the learned potential PET-MAD, with D3's dispersion, relaxed 32 placings of 2 pairs of endings, and has a work of separation of 0.91 J/m² for this one", "NdGa₂ ends, before relaxing and in one cell of its face, in Ga, Ga at 0.6 Å, Nd at 1.2 Å, Ga at 1.9 Å", "the potential has no spin, and was given La in place of Nd"], "other_endings": ["in the same DFT with NdGa₂ ending in Nd, Ga at 0.6 Å, Ga at 1.2 Å, Nd at 1.9 Å, which ranks 0.47 J/m² behind: contact potential −0.73 eV and work of separation 0.62 J/m², with a bare work function of 2.79 eV for NdGa₂ and Cs–Ga nearest across (its joined cell's furthest atom, of Cs, moved 1.87 Å; less sure, for a rearranged joined cell and a slab that may have changed form)"], "bonding": "shortest distance across 3.71 Å (Cs–Ga, the film's atom first); contacts within 1.17 times their covalent radii and 0.7 Å of both atoms' shortest: Cs–Ga 25.0 per nm² at 3.71–4.06 Å, Cs–Nd 1.4 per nm² at 4.36 Å", "structure": {"cell_A": [[8.464, 0.0, 0.0], [0.0, 8.495, 0.0], [0.0, 0.0, 35.84]], "symbols": "Nd Ga Ga Nd Ga Ga Nd Ga Ga Nd Ga Ga Nd Ga Ga Nd Ga Ga Nd Ga Ga Nd Ga Ga Nd Ga Ga Nd Ga Ga Nd Ga Ga Nd Ga Ga Nd Ga Ga Nd Ga Ga Cs Cs Cs Cs Cs Cs Cs Cs", "substrate_atoms": 42, "positions_from_the_learned_potential_A": [[2.1, 3.29, 6.67], [2.11, 8.43, 7.24], [8.46, 1.22, 7.45], [4.23, 6.53, 8.31], [4.22, 3.32, 8.89], [2.11, 4.4, 9.56], [2.12, 1.22, 10.28], [2.11, 6.52, 10.8], [8.46, 7.56, 11.46], [4.23, 4.34, 12.16], [4.23, 1.15, 12.78], [2.12, 2.2, 13.39], [2.12, 7.48, 14.04], [2.11, 4.23, 14.77], [8.46, 5.37, 15.28], [4.24, 2.08, 15.96], [4.23, 7.42, 16.64], [2.11, 8.48, 17.29], [2.12, 5.27, 17.77], [2.12, 2.18, 18.46], [0.0, 3.41, 18.99], [6.34, 3.29, 6.67], [6.34, 8.43, 7.24], [4.22, 1.22, 7.45], [8.46, 6.53, 8.31], [8.46, 3.32, 8.89], [6.34, 4.4, 9.56], [6.35, 1.22, 10.28], [6.34, 6.52, 10.8], [4.22, 7.56, 11.46], [8.46, 4.34, 12.16], [8.46, 1.15, 12.78], [6.35, 2.2, 13.39], [6.35, 7.48, 14.04], [6.35, 4.23, 14.76], [4.23, 5.37, 15.27], [0.0, 2.08, 15.96], [8.46, 7.42, 16.64], [6.34, 8.49, 17.32], [6.35, 5.26, 17.75], [6.35, 2.18, 18.51], [4.23, 3.41, 18.99], [0.54, 1.69, 29.17], [4.75, 1.67, 25.96], [2.1, 3.34, 22.07], [0.02, 8.07, 20.44], [4.77, 5.93, 29.17], [0.52, 5.92, 25.96], [6.33, 4.17, 21.98], [4.24, 8.11, 20.43]], "relaxed_positions_A": [[2.1, 3.29, 6.67], [2.11, 8.43, 7.24], [8.46, 1.22, 7.45], [4.23, 6.53, 8.31], [4.22, 3.32, 8.89], [2.11, 4.4, 9.56], [2.12, 1.22, 10.28], [2.11, 6.52, 10.8], [8.46, 7.56, 11.46], [4.23, 4.34, 12.16], [4.23, 1.15, 12.78], [2.12, 2.2, 13.39], [2.11, 7.5, 13.99], [2.11, 4.32, 14.59], [8.46, 5.39, 15.22], [4.23, 2.15, 15.87], [4.23, 7.53, 16.43], [2.11, 8.54, 17.15], [2.11, 5.3, 17.62], [2.11, 2.27, 18.25], [-0.0, 3.52, 18.79], [6.34, 3.29, 6.67], [6.34, 8.43, 7.24], [4.22, 1.22, 7.45], [8.46, 6.53, 8.31], [8.46, 3.32, 8.89], [6.34, 4.4, 9.56], [6.35, 1.22, 10.28], [6.34, 6.52, 10.8], [4.22, 7.56, 11.46], [8.46, 4.34, 12.16], [8.46, 1.15, 12.78], [6.35, 2.2, 13.39], [6.35, 7.5, 13.99], [6.35, 4.32, 14.58], [4.23, 5.39, 15.22], [-0.01, 2.15, 15.87], [8.46, 7.53, 16.43], [6.35, 8.54, 17.17], [6.34, 5.3, 17.6], [6.35, 2.27, 18.27], [4.23, 3.51, 18.8], [0.66, 1.76, 29.14], [4.86, 1.75, 25.93], [2.07, 3.52, 21.87], [0.0, 8.24, 20.3], [4.89, 6.01, 29.14], [0.63, 5.99, 25.93], [6.31, 4.16, 21.81], [4.24, 8.24, 20.29]], "largest_force_eV_per_A": 0.047}, "notes_on_the_results": {"warnings": ["The joined cell has rearranged, moving an atom of Cs in Cs by 2.5 Å, and another search could end elsewhere."]}, "run_times": ["structure search with the learned potential PET-MAD and D3 (50 atoms): 146 s on 16 vCPUs (AMD EPYC).", "r²SCAN+rVV10 relaxation of a slab in our DFT code, 3 runs (8 to 50 atoms): 28 to 1,033 s each on 16 vCPUs (AMD EPYC, Intel Xeon).", "r²SCAN+rVV10 single point of a slab in our DFT code, 3 runs (8 to 50 atoms): 50 to 1,408 s each on 16 vCPUs (Intel Xeon).", "r²SCAN+rVV10 relaxation of a slab in our DFT code, 2 runs (42 atoms): 53 to 133 s each on 16 vCPUs (Intel Xeon).", "r²SCAN+rVV10 single point of a slab in our DFT code, 2 runs (42 atoms): 43 to 72 s each on 16 vCPUs (Intel Xeon)."]}